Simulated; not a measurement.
{"property": "XPS core-level shifts at a defect", "host": "zinc-blende InP", "formula": "InP", "space_group": "F-43m", "defect": "Cd on a site of In next to a vacancy of P", "symbol": "Cd_In–v_P(+2)", "charge": 2, "series": ["Core-level shifts of Cd in zinc-blende InP", "Core-level shifts of the host's atoms around a guest on a site of In next to a vacancy of P in zinc-blende InP"], "method": "Every value is calculated by DFT, and not measured, in the plane-wave PAW program VASP 6.6.1. The cell has 216 sites, on a lattice from r²SCAN in our DFT code, with one mean-value k-point, a cutoff of 320 eV and the PAW files Cd, In and P_GW. The In that gets a hole has In_d instead, whose d shell is in the valence, both with the hole and without, but not in the relaxation or the table of atoms. The start is the lowest state of this charge in an earlier search of many sites, shapes and spins, in r²SCAN and HSE06. Its relaxation is in the meta-GGA r²SCAN, as a closed shell. That state's bonds, charges and core levels are used to choose at most three atoms, within 5.5 Å of the defect. On that structure, r²SCAN, the screened hybrid HSE06 and the GGA PBEsol give each one's binding energy as the difference of two total energies (ΔSCF), without and with a whole core hole. Its electron leaves the cell, the valence electrons relax, and the atoms and the other core electrons are held. The hole has no spin, and there is no spin–orbit coupling. Such an energy holds a constant of the PAW file, so only its shift is given, from a reference in the same supercell. Our own code aligns each cell with the perfect one by its far atoms' core levels, and takes out the potential of a charged defect's images, as Kumagai and Oba's point charges (Phys. Rev. B 89, 195205) in the crystal's calculated static permittivity. Bader charges are from critic2, with the smooth valence density summed in the whole density's basins, so they can differ from all-electron ones. The warm-ups start from neutral atoms' density, which in a charged cell draws a harmless warning from VASP's mixer (BRMIX).", "definitions": "A positive shift is to a higher binding energy. It's that between two peaks of one sample, with one Fermi level, in the limit of few defects. A defect that moves the Fermi level also moves all the peaks together, which isn't counted. A charged defect's own potential is counted, with no screening by free carriers or by a nearby defect of the other sign. The initial-state part is from the Kohn–Sham core level in the ground state, and the screening part is the rest, which is negative where the electrons screen the hole better than at the reference. The final state is the one that an SCF with a closed shell reached, and there are no satellites, widths or intensities. Few atoms lie beside a dilute defect, so a shift doesn't show that its peak could be seen. A small v is a vacancy.", "lab_check": "This method missed its lab check, whose mark was a mean miss of 25%. On 36 shifts of a host's atom with one or two known bonds changed, r²SCAN's mean miss was 0.63 eV, or 56% of the measured shifts' mean size (59% in HSE06 and 52% in PBEsol). Of the 34 that were measured at 0.3 eV or more, it gave 33 the right sign and 1 almost no shift, but it gave the smaller shift of Si–H in silicon the wrong sign. All are lines of O, C, Si, Ge or As, so no metal's line was checked, and none was measured at a lone defect in a bulk crystal. They are of the same bond at a surface, at an interface or in a film, where its strain, screening and charge differ. Our shift was too large in 13 of the 14 where our defect was charged (mostly O–H), and too small in 15 of the 22 where it was neutral. On 6 shifts between two forms of a guest, mostly in heavily doped or implanted samples, r²SCAN's mean miss was 2.55 eV (89%), with every sign right. Most of that miss is from two shifts in SiO₂ between forms of opposite charge, which it made about 2.5 times too large.", "known_error": "In our tests in r²SCAN, a cell about twice as large moved 35 shifts at 16 charged defects by a mean 0.02 eV (1.5% of their mean size) and at most 0.08, and 12 shifts at 6 neutral ones by a mean 0.04 eV (6%) and at most 0.15, at a deep defect in silicon. A cutoff of 600 eV with harder PAW files for the light elements moved 20 shifts by a mean 0.01 eV (0.7%). Like atoms' core levels in the perfect cells differ by up to 0.04 eV, and mostly by under 0.01, so a shift of under 0.1 eV means little. Searching 61 defects again, with three times the random moves, found a lower state at 7 of their 183 stable charges (4%).", "notes": ["With one k-point, atoms that should be alike beside a deep defect in silicon can differ in their places and shifts, and the most shifted of them is the one given. This host's narrow gap probably gives it the same error.", "In our tests on a few gas molecules, the frozen core of this PAW file for P made P 2p shifts about 8% larger than all-electron ΔSCF's in PySCF."], "lines": [{"line": "Cd 3d", "atom": "Cd1", "which": "the defect's own Cd", "neighbours_in_r²SCAN": "3 P at 2.48 Å", "Bader_charge_in_r²SCAN_e": 0.55, "against": "the line of Cd_In(-1) in the same crystal", "shift_eV": {"r²SCAN": 1.29, "HSE06": 1.33, "PBEsol": 1.2}, "agreement_between_methods": "The three methods agree on the sign. They span 0.13 eV, or 10% of their mean size.", "parts_in_r²SCAN_eV": {"initial_state": 1.19, "screening": 0.1}, "alignment_and_images_included_in_r²SCAN_eV": 0.48, "reference_sites_in_r²SCAN": [{"neighbours": "4 P at 2.55 Å", "Bader_charge_e": 0.6}]}, {"line": "P 2p", "atom": "P2", "which": "the P whose bonds the defect changes most, or one of several such, which is on or near a site of its own, 2.5 Å from the nearest part of the defect", "neighbours_in_r²SCAN": "1 Cd at 2.48 Å and 3 In at 2.53 to 2.57 Å", "Bader_charge_in_r²SCAN_e": -0.81, "against": "the line of P in the perfect crystal", "shift_eV": {"r²SCAN": 0.24, "HSE06": 0.23, "PBEsol": 0.25}, "agreement_between_methods": "The three methods agree on the sign. They span 0.02 eV, or 8% of their mean size.", "parts_in_r²SCAN_eV": {"initial_state": 0.22, "screening": 0.02}, "alignment_and_images_included_in_r²SCAN_eV": 0.29, "reference_sites_in_r²SCAN": [{"neighbours": "4 In at 2.56 Å", "Bader_charge_e": -0.82}]}, {"line": "In 3d", "atom": "In5", "which": "the In whose bonds the defect changes most, or one of several such, which is on or near a site of its own, 3.1 Å from the nearest part of the defect", "neighbours_in_r²SCAN": "3 P at 2.49 to 2.50 Å", "Bader_charge_in_r²SCAN_e": 0.76, "against": "the line of In in the perfect crystal", "shift_eV": {"r²SCAN": 1.04, "HSE06": 1.14, "PBEsol": 0.95}, "agreement_between_methods": "The three methods agree on the sign. They span 0.19 eV, or 18% of their mean size.", "parts_in_r²SCAN_eV": {"initial_state": 1.09, "screening": -0.05}, "alignment_and_images_included_in_r²SCAN_eV": 0.28, "reference_sites_in_r²SCAN": [{"neighbours": "4 P at 2.56 Å", "Bader_charge_e": 0.82}]}], "structure_in_r²SCAN": {"shape": "One Cd lies 0.48 Å from a 4-fold site of In, with 3 P at 2.48 Å. A 4-fold site of P is empty, 3.04 Å from the Cd.", "largest_force_eV_per_Å": 0.02, "triplet_above_the_closed_shell_at_this_structure_and_k_point_eV": 1.17, "nearest_and_most_shifted_atoms": {"columns": "atom, x, y and z (Å from the defect's middle), Bader charge (e), and initial-state shift (eV; Cd 3d, In 3d and P 2p) from its own site in the perfect crystal, or for one of the defect's own atoms from its reference. The initial-state shifts of In are rough here, with the d shell frozen, which has moved them by up to 0.6 eV, or more than their size", "rows": ["Cd1 0.877 -0.877 0.877 +0.55 +1.19", "P2 2.082 -2.081 -0.922 -0.81 +0.22", "P3 2.082 0.922 2.081 -0.81 +0.22", "P4 -0.922 -2.082 2.082 -0.81 +0.22", "In5 0.934 2.659 -2.659 +0.76 +1.12", "In6 -2.658 -0.936 -2.661 +0.76 +1.12", "In7 -2.658 2.662 0.936 +0.76 +1.12", "In8 3.560 -0.570 3.557 +0.82 +0.26", "In9 3.560 -3.557 0.570 +0.82 +0.26", "In10 0.571 -3.559 3.560 +0.82 +0.26", "P11 -3.851 0.911 -3.849 -0.81 +0.67", "P12 -3.851 3.850 -0.911 -0.81 +0.67", "P13 -0.912 3.851 -3.851 -0.81 +0.67", "In14 0.632 2.325 3.608 +0.83 +0.33", "In15 0.632 -3.608 -2.325 +0.83 +0.33", "In16 -2.329 -0.628 3.604 +0.83 +0.33", "P17 -3.857 0.825 2.118 -0.80 +0.63", "P18 -3.857 -2.118 -0.825 -0.80 +0.63"]}, "references": {"Cd_In(-1)": "One Cd lies on a 4-fold site of In, with 4 P at 2.55 Å."}, "primitive_cell_Å": ["2.9534 -2.9534 0.0000", "-2.9534 0.0000 -2.9533", "2.9534 2.9534 0.0000"], "supercell_matrix": [[-3, -6, -3], [-3, 0, 3], [-3, 0, -3]], "nearest_image_Å": 17.7}, "run_times": ["r²SCAN relaxation in VASP, with core levels and a triplet's single point, 2 runs (215 to 216 atoms): 994 to 1,627 s each on 16 vCPUs (AMD EPYC, Intel Xeon).", "r²SCAN relaxation of the perfect cell in VASP, with core levels (216 atoms): 286 s on 16 vCPUs (Intel Xeon).", "r²SCAN single point in VASP, and its Bader charges in critic2, 3 runs (215 to 216 atoms): 283 to 470 s each on 16 vCPUs (AMD EPYC, Intel Xeon).", "r²SCAN single points without a core hole and with each, in VASP, from a semilocal warm-up, 5 runs (215 to 216 atoms): 763 to 2,009 s each on 16 vCPUs (AMD EPYC).", "HSE06 single point without a core hole, in VASP, from a semilocal warm-up, 5 runs (215 to 216 atoms): 1,783 to 2,700 s each on 16 vCPUs (AMD EPYC, Intel Xeon).", "HSE06 single point with a core hole, in VASP, from a semilocal warm-up, 6 runs (215 to 216 atoms): 1,462 to 2,738 s each on 16 vCPUs (AMD EPYC, Intel Xeon).", "PBEsol single points without a core hole and with each, in VASP, from a semilocal warm-up, 5 runs (215 to 216 atoms): 291 to 674 s each on 16 vCPUs (AMD EPYC, Intel Xeon).", "PBEsol single point without a core hole, in VASP, from a semilocal warm-up (216 atoms): 126 s on 16 vCPUs (Intel Xeon)."]}